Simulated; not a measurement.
{"formula": "InGaTe2", "space_group": "I4/mcm", "property": "phonon-limited electrical resistivity", "method": {"name": "An attempt at harmonic phonons and their coupling to the electrons by linear response in r²SCAN, without spin–orbit coupling", "program": "dft", "known_error": "In our tests, several metals that have been made had an imaginary phonon in PBEsol, and of the 48 that didn't, three had one in r²SCAN."}, "notes": ["The second relaxation and the linear response have no dispersion forces."], "caution": "The crystal's structure or ground state is in some doubt; see the notes after the results.", "values": {"resistivity_300K_microohm_cm": null}, "structure": {"cell": {"a": 8.41, "c": 6.743}, "sites": [["In", "4a", 0, 0, 0.25], ["Ga", "4b", 0, 0.5, 0.25], ["Te", "8h", 0.1717, 0.6717, 0]], "relaxed_in": "r²SCAN+rVV10", "starting_structure": "a calculated one from the Materials Project"}, "ground_state": {"method": "r²SCAN+rVV10", "program": "dft", "energy_above_hull_meV_per_atom": 79, "magnetic_order": "none"}, "notes_on_the_results": {"notes": ["No value is given. In r²SCAN it has an imaginary harmonic phonon, of 4.4i meV at Γ. The crystal may distort, or be held by its atoms' own motion, or the functional may be wrong. A mode this small can also come from too few k-points. In that phonon, In has 73% of the atoms' mean square displacement and Te 19%. That displacement is 100% along c. Of the mean square motion between In and its nearest neighbours (In and Te), 22% is along the bonds and the rest across them. For the linear response, the crystal was first relaxed again in r²SCAN, where its volume is 3.7% larger.", "The remaining notes are on the crystal's structure and ground state.", "The ground state's bands, in r²SCAN+rVV10, touch or overlap only slightly, and that functional can close a real gap."]}, "run_times": {"this_property": ["r²SCAN single point (8 atoms, 45 k-points): 4 s on 4 vCPUs (Intel Xeon Platinum 8375C).", "r²SCAN relaxation, 2 runs (8 atoms): 7 s (320 k-points, 2 steps) and 16 s (192 k-points, 6 steps) on 4 vCPUs.", "r²SCAN DFPT electron–phonon coupling with its ground state, Boltzmann resistivity and Eliashberg equations, stopped early after an imaginary phonon (8 atoms, 4×4×4 k-mesh, 2×2×2 q-mesh): 2.5 min on 16 vCPUs (Intel Xeon).", "Together these used 42 vCPU-minutes."]}}